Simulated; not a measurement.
{"reaction": "SiF3(O2CH) → SiF3 + O2CH", "what": "Loss of O2CH from trifluoro(formato)silane as a radical, in the gas", "ligands": {"O2CH": "formato"}, "about": "Each species is calculated as one uncharged molecule in vacuum, in its lowest form found, whatever its form in a real solid, liquid or vapour. Molecules are chosen to fill series, and some have never been made.", "series": ["Loss of X from SiF3X as a radical, in the gas", "Loss of O2CH from Si(O2CH)Z3 as a radical, in the gas"], "method": {"program": "The DFT code, in Gaussian basis sets, with all electrons and scalar relativity (X2C).", "structures": "Shapes, conformers and spins were searched with the learned potential OrbMol-v2. The lowest few of each spin were then relaxed in PBE0-D3(BJ), which also gave the harmonic vibrations. That used x2c-TZVPPall on C and H, and the energies' basis on other atoms.", "energies": "Single points on those structures, each with a search for lower electronic states, in x2c-TZVPPall (quadruple zeta from K on) with added diffuse functions, and with no counterpoise correction. Open shells are unrestricted, and so is a singlet where that lowers it. Each species has the spin that is lowest in ωB97M-V, which is the main method. ωB97M(2) is a double hybrid.", "CCSD(T)": "On restricted Hartree–Fock orbitals, in x2c-TZVPPall, plus MP2's change on going to x2c-QZVPPall with added diffuse functions. Hf to Hg instead have cc-pwCVTZ-PP and cc-pwCVQZ-PP, with core potentials. The valence is correlated, with any shells just under it, and the rest is frozen. It isn't extrapolated to a complete basis. Where CCSD(T)'s reference wasn't Hartree–Fock's lowest determinant, both runs of MP2 kept that reference, by maximum overlap. ", "thermal_terms": "An ideal gas at 1 bar, of rigid rotors with PBE0-D3(BJ)'s unscaled harmonic vibrations. The entropy of modes under about 100 cm⁻¹ is damped by Grimme's formula. Only one conformer counts, so entropies and free energies of floppy molecules are rough. All the methods share these terms, and the spin–orbit shift.", "charges_and_bond_orders": "Intrinsic charges and spin populations come from the DFT code's own form of intrinsic atomic orbitals, and bond orders are Wiberg–Mayer indices in similar orbitals.", "spin_orbit_coupling": "Only degenerate radicals' first-order lowering is counted, from their PBE0 orbitals, or for a free atom from the DFT code's built-in PBE atom."}, "check_against_measurements": "This reaction counts as unchecked, as the check had too few cases like it. On 36 measured main-group bond enthalpies (nearly all to H, halogens or alkyls, and none of them to Ga or In), ωB97M-V is off by a mean of 10 kJ/mol (3.1%), and passes the marks that were set beforehand.", "check_of_the_search": "Of 139 random reactions that were searched again, with 2.5 times the effort and other random starts, 0 of 263 species and 2 of 32 saddles came out over 4 kJ/mol lower. The largest fall in a barrier was 41 kJ/mol (13%). The reaction enthalpies moved by a mean of 0.1 kJ/mol (0.04%). That leaves out 1 whose repeat hadn't ended.", "doubts": ["Some of these results are doubtful; see the notes after them."], "products_less_reactants": {"enthalpy_at_298_K_kJ_per_mol": {"ωB97M-V": 532.9, "PBE0-D3(BJ)": 491.2, "r²SCAN-D4": 472.5, "ωB97M(2)": 525.4, "CCSD(T)": 535.4}, "agreement": "The 5 values agree on its sign. They span 63 kJ/mol, or 12% of ωB97M-V's.", "its_parts_kJ_per_mol": {"ωB97M-V electronic energy": 554.0, "spin–orbit shift": 0.0, "PBE0-D3(BJ) zero-point energy": -24.0, "heating to 298 K": 2.9}, "PBE0-D3(BJ)_entropy_at_298_K_J_per_mol_K": 174, "ωB97M-V_Gibbs_energy_at_1_bar_kJ_per_mol": {"298 K": 481, "500 K": 444, "700 K": 408}, "D3(BJ)_dispersion's_part_of_PBE0's_value_kJ_per_mol": 6.1}, "the_broken_bond_in_PBE0-D3(BJ)": {"ligand": "O2CH", "binds": "by 1 of its 2 possible donor atoms", "distances_Å": {"Si–O": [1.642, 2.913]}, "sum_of_those_bonds'_orders": 0.75, "relaxed_force_constant_N_per_m": 433, "ligand's_intrinsic_charge_e": -0.47, "ligand's_Bader_charge_e": -0.81, "electronic_energy_to_part_the_unrelaxed_fragments_kJ_per_mol": 528, "their_relaxation_afterwards_kJ_per_mol": {"the rest": -3, "the ligand": -14}}, "ceilings_on_the_rate": {"method": "A rough ceiling, as no path was searched: the equilibrium constant, times the rate at which the two products would rejoin if every collision of hard spheres 5 Å across did so, and at most kT/h. A barrier to rejoining, a change of spin or the need to line up makes the real rate lower, perhaps by powers of ten. It's the forward rate alone, in the high-pressure limit, so a small molecule at a reactor's pressure can be far slower, and a surface far faster. The rates aren't checked against measurements, and an error of 10 kJ/mol changes one 8-fold at 300 °C. The methods share their entropies, whose error can be tenfold too, and isn't in the spread.", "200 °C": {"log10_of_the_rate_per_s": {"ωB97M-V": -39.7, "PBE0-D3(BJ)": -35.1, "r²SCAN-D4": -33.1, "ωB97M(2)": -38.9, "CCSD(T)": -40.0}, "spread_across_methods_in_powers_of_ten": 6.9, "in_ωB97M-V": {"set_by": "the products' parting", "ΔH_kJ_per_mol": 533, "log10_of_the_prefactor_of_exp(−ΔH/RT)_per_s": 19.0}}, "300 °C": {"log10_of_the_rate_per_s": {"ωB97M-V": -29.5, "PBE0-D3(BJ)": -25.7, "r²SCAN-D4": -24.0, "ωB97M(2)": -28.8, "CCSD(T)": -29.7}, "spread_across_methods_in_powers_of_ten": 5.7, "in_ωB97M-V": {"set_by": "the products' parting", "ΔH_kJ_per_mol": 532, "log10_of_the_prefactor_of_exp(−ΔH/RT)_per_s": 19.0}}, "400 °C": {"log10_of_the_rate_per_s": {"ωB97M-V": -22.3, "PBE0-D3(BJ)": -19.0, "r²SCAN-D4": -17.6, "ωB97M(2)": -21.7, "CCSD(T)": -22.5}, "spread_across_methods_in_powers_of_ten": 4.9, "in_ωB97M-V": {"set_by": "the products' parting", "ΔH_kJ_per_mol": 531, "log10_of_the_prefactor_of_exp(−ΔH/RT)_per_s": 19.0}}}, "species": [{"species": "SiF3(O2CH)", "name": "trifluoro(formato)silane", "formula": "CHF3O2Si", "spin": "singlet", "starts_relaxed": {"by the learned potential": 32, "by DFT, until clearly higher": 4}, "in_PBE0-D3(BJ)": {"bonds_to_the_centre": [{"ligand": "F", "count": 3, "distances_Å": {"Si–F": 1.562}, "bond_order": 0.7, "relaxed_force_constant_N_per_m": 624, "ligand's_intrinsic_charge_e": -0.54}, {"ligand": "O2CH", "count": 1, "binds": "by 1 of its 2 possible donor atoms", "distances_Å": {"Si–O": [1.642, 2.913]}, "sum_of_those_bonds'_orders": 0.75, "relaxed_force_constant_N_per_m": 433, "ligand's_intrinsic_charge_e": -0.47}], "angles_degrees": {"F–Si–F": [109, 110], "F–Si–O": [105, 112]}, "centre's_charge_e": {"intrinsic": 2.09, "Bader": 3.33}, "dipole_moment_D": 2.1, "highest_filled_level_eV": -9.29, "orbital_gap_eV": 8.2, "zero_point_energy_kJ_per_mol": 89.6, "entropy_at_298_K_J_per_mol_K": 356, "strongest_harmonic_infrared_bands_[cm⁻¹,km/mol]": [[926, 220], [1016, 179], [1026, 212], [1197, 517], [1842, 293]], "atoms_Å": "Si 0.000 0.000 0.000; F 0.106 -1.144 -1.058; F -1.207 0.922 -0.372; F 1.307 0.855 0.001; O -0.345 -0.585 1.495; C 0.488 -1.427 2.141; O 1.523 -1.812 1.698; H 0.075 -1.697 3.119"}}, {"species": "SiF3", "name": "silicon trifluoride", "formula": "F3Si", "spin": "doublet", "⟨S²⟩_in_ωB97M-V": 0.751, "starts_relaxed": {"by the learned potential": 16, "by DFT, until clearly higher": 3}, "in_PBE0-D3(BJ)": {"bonds_to_the_centre": [{"ligand": "F", "count": 3, "distances_Å": {"Si–F": 1.581}, "bond_order": 0.73, "relaxed_force_constant_N_per_m": 555, "ligand's_intrinsic_charge_e": -0.54}], "angles_degrees": {"F–Si–F": [108]}, "centre's_charge_e": {"intrinsic": 1.63, "Bader": 2.55}, "centre's_intrinsic_spin_population": 0.83, "dipole_moment_D": 1.11, "highest_filled_level_eV": -7.92, "orbital_gap_eV": 4.48, "zero_point_energy_kJ_per_mol": 22.1, "entropy_at_298_K_J_per_mol_K": 283, "strongest_harmonic_infrared_bands_[cm⁻¹,km/mol]": [[282, 20], [399, 58], [826, 75], [954, 371]], "atoms_Å": "Si 0.000 0.000 0.000; F -1.015 0.765 0.940; F -0.079 0.652 -1.438; F 1.459 0.234 0.562"}}, {"species": "O2CH", "name": "the neutral radical of the formato ligand", "formula": "CHO2", "smiles": "[O]C=O", "spin": "doublet", "⟨S²⟩_in_ωB97M-V": 0.756}], "notes_on_the_results": {"doubts": ["CCSD(T) is unsure for O2CH, whose T1 diagnostic is 0.050.", "The DFT code warned of O2CH in CCSD(T) (other roots, reference not lowest), so that method's value is less sure."]}, "run_times": ["search over shapes, conformers and spins, with the learned potential OrbMol-v2, 3 runs (4 to 8 atoms): 10 to 43 s each on 4 vCPUs (AMD EPYC).", "PBE0-D3(BJ) relaxations and vibrations, in the DFT code, 3 runs (4 to 8 atoms): 34 to 183 s each on 4 vCPUs (AMD EPYC).", "single points in four functionals, with PBE0's charges and bond orders, in the DFT code, 3 runs (4 to 8 atoms): 13 to 67 s each on 4 vCPUs (AMD EPYC).", "CCSD(T) in a triple-zeta basis, and MP2 in a quadruple-zeta one, in the DFT code (8 atoms): 58 s on 8 vCPUs (AMD EPYC).", "CCSD(T) in a triple-zeta basis, and MP2 in a quadruple-zeta one, in the DFT code, 3 runs (4 atoms): 16 to 47 s each on 4 vCPUs (AMD EPYC, Intel Xeon).", "PBE0-D3(BJ) single points of the two unrelaxed fragments, in the DFT code (4 atoms): 9 s on 4 vCPUs (AMD EPYC)."]}